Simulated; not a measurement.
{"material": "amorphous Ba₄₅Zn₃₂Si₂₃ oxide", "nominal_atomic_percent": {"Ba": 20.18, "O": 55.16, "Si": 10.31, "Zn": 14.35}, "how_its_cells_were_made": "The learned potential PET-MAD-S 1.6 cooled 6 melts of about 98 atoms (starting temperature 3900 to 4300 K) at 86 to 94 K/ps, with its pressure corrected to DFT's, to 45% of their starting temperature, and then to 300 K in a few ps. VASP, in r²SCAN+rVV10 without spin, then relaxed each glass's atoms and volume at 0 K. Springs kept the hot anions from pairing. So fast a quench leaves more disorder than a real glass has, and the composition may really crystallise or unmix.", "cell": "Number 4 of 6. One cell's values scatter about the glass's.", "atoms_in_the_cell": {"Ba": 20, "O": 54, "Si": 10, "Zn": 14}, "structure": {"method": "A learned potential's quench, last relaxed in r²SCAN+rVV10 by our DFT code.", "cubic_cell_side_angstrom": 11.677, "positions_angstrom": {"Ba": [[10.43, 7.19, 1.83], [4.35, 6.36, 8.76], [7.21, 5.12, 1.03], [1.31, 0.7, 9.62], [1.43, 8.2, 10.82], [7.15, 10.79, 6.26], [1.97, 0.72, 5.63], [3.11, 5.76, 3.52], [7.86, 0.91, 2.29], [9.54, 2.83, 10.99], [11.19, 3.93, 3.96], [10.99, 5.68, 8.83], [8.5, 6.49, 5.86], [3.86, 3.83, 11.15], [1.74, 9.22, 3.59], [5.74, 2.15, 7.94], [4.03, 11.4, 0.85], [6.65, 8.56, 2.82], [4.63, 2.41, 3.88], [9.11, 10.57, 10.84]], "O": [[5.55, 11.31, 8.23], [6.57, 11.37, 11.68], [3.06, 3.38, 5.65], [3.59, 6.74, 6.03], [11.13, 1.07, 5.99], [0.49, 9.92, 5.95], [6.68, 3.43, 2.98], [1.12, 7.0, 5.22], [6.03, 4.86, 10.23], [7.25, 8.76, 9.87], [8.58, 5.62, 10.3], [1.48, 2.56, 7.61], [5.04, 1.59, 10.51], [6.74, 8.26, 6.16], [3.67, 3.84, 8.31], [5.76, 11.09, 3.02], [8.62, 5.22, 3.51], [10.34, 8.16, 10.46], [9.89, 0.7, 0.73], [0.72, 5.66, 11.15], [8.17, 7.67, 1.04], [8.98, 2.65, 3.99], [3.15, 11.41, 3.44], [8.18, 1.49, 6.73], [0.69, 1.86, 2.74], [7.67, 1.05, 9.74], [4.41, 9.36, 4.51], [11.39, 10.03, 2.26], [1.13, 5.17, 2.15], [0.39, 10.08, 9.11], [10.67, 1.68, 8.99], [10.02, 8.13, 4.21], [4.98, 6.44, 1.89], [4.85, 0.3, 5.35], [3.2, 2.45, 1.71], [10.54, 4.55, 1.08], [4.69, 8.84, 7.94], [2.92, 10.9, 7.75], [1.54, 0.63, 0.6], [7.87, 3.76, 8.62], [1.71, 5.17, 7.1], [7.23, 4.05, 5.51], [10.34, 7.59, 7.35], [6.99, 6.25, 8.19], [5.08, 8.83, 0.76], [9.38, 10.58, 7.97], [1.08, 3.18, 0.35], [1.79, 7.61, 7.86], [7.12, 2.34, 0.28], [3.98, 10.15, 10.1], [10.33, 4.15, 6.65], [3.75, 6.79, 11.17], [2.76, 7.92, 1.66], [8.9, 11.18, 4.32]], "Si": [[0.44, 4.69, 0.75], [7.85, 3.86, 4.01], [4.57, 10.95, 4.12], [1.65, 2.04, 1.45], [2.03, 6.69, 6.53], [6.56, 1.19, 10.93], [4.15, 7.48, 0.9], [2.53, 3.72, 7.16], [4.29, 10.36, 8.5], [7.35, 5.13, 9.32]], "Zn": [[10.8, 11.01, 6.79], [11.2, 8.15, 5.74], [10.48, 8.98, 8.67], [4.79, 8.3, 6.06], [11.45, 0.17, 1.64], [11.19, 2.56, 7.33], [8.51, 7.52, 10.81], [9.38, 1.18, 5.19], [1.53, 9.54, 7.63], [8.54, 3.42, 6.84], [9.02, 0.87, 8.35], [5.82, 9.62, 10.79], [10.12, 9.97, 3.68], [6.82, 8.23, 8.11]]}}, "density": {"method": "The volume that VASP's r²SCAN+rVV10 gave after the learned potential's quench.", "known_error": "It was 4% from the measured density (root mean square) in 45 oxide glasses and dense films.", "g_per_cm3": 5.01}, "thermal_conductivity": {"method": "Calculated by the harmonic theory of Allen and Feldman, in r²SCAN+rVV10 without spin, by our plane-wave PAW DFT code. That relaxed the cell's atoms again at its volume, to 0.003 eV/Å, and found its force constants by perturbation theory, at 500 eV and Γ. They were interpolated to 4×4×4 wavevectors, with the long-ranged forces of the Born charges. A mode's diffusivity sums its couplings to the others by the heat flux, and we gave that sum's delta function a Gaussian's standard deviation of 0.84 meV, which is four spacings of the lower half of the modes. The modes have Bose–Einstein statistics, and the structure is frozen at every temperature. Anharmonicity, the long free paths of sound waves, any electrons' heat and a film's interfaces are left out.", "known_error": "It usually reads low, and it failed its check on films. For about 55 bulk oxide glasses at room temperature, it gave a median 0.8 of the measured value, and 0.65 to 1.1 for eight in ten. About a quarter of those were measured as diffusivities, which we multiplied by our own heat capacities. For 19 oxide and nitride films the median was 0.8 too, but that range was 0.5 to 1.6, and it predicted the changes between one laboratory's films no better than assuming none. In–Zn and In–Ga–Zn oxides read 0.45 to 0.75, and no oxide of Hf or Zr could be checked. Other temperatures are nearly unchecked, and the cold values can be much lower still, as Si₃N₄'s was at 100 K.", "at_300_k_w_per_m_k": 0.46, "along_x_y_and_z_at_300_k_w_per_m_k": [0.436, 0.486, 0.458], "by_temperature_w_per_m_k": {"100 K": 0.321, "150 K": 0.379, "200 K": 0.416, "250 K": 0.442, "300 K": 0.46, "400 K": 0.483, "500 K": 0.497, "600 K": 0.506}}, "dielectric_response": {"method": "Perturbation theory in r²SCAN+rVV10 by our DFT code, on a shifted 2×2×2 mesh, with the ions' part from the harmonic modes at Γ. One soft mode can dominate that part in a cell.", "known_error": "These weren't themselves checked against measurements. In 356 oxide cells both constants were a median 2% above those of a method in VASP, whose static constant erred by about 25% against measured oxides. That one was 1.6 to 1.8 times too high for five of nine films with much La or Zr, and only 0.4 to 0.6 of the four highest measured constants, those of Nb₂O₅, SrTa₂O₆, LaLuO₃ and a bismuth borate.", "electronic_dielectric_constant": 3.28, "static_dielectric_constant": 14.3, "mean_born_charges_e": {"Ba": 2.68, "O": -2.03, "Si": 2.98, "Zn": 1.86}}, "run_times": ["r²SCAN+rVV10 relaxation, perturbation theory with a field and Allen–Feldman sums in our DFT code (98 atoms): 576 s on 16 vCPUs (AMD EPYC)."]}